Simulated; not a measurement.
{"formula": "La6Cu6O17", "space_group": "P312", "property": "band gap", "method": {"name": "HSE06, without phonons or spin–orbit coupling", "program": "dft", "known_error": "In our tests HSE06 closed several narrow gaps, of up to 0.3 eV, and an optical one of 0.75 eV. A zero can also be false where the real crystal has a lower symmetry."}, "notes": ["The calculation keeps the crystal's symmetry, so it could miss a gap that needs orbitals or charges to order, or atoms to pair."], "caution": "The crystal's structure or ground state is in some doubt; see the notes after the results.", "values": {"band_gap_eV": 0.0}, "structure": {"cell": {"a": 6.682, "c": 10.476}, "sites": [["La", "2g", 0, 0, 0.2058], ["La", "2h", "1/3", "2/3", 0.2547], ["La", "2i", "2/3", "1/3", 0.2768], ["Cu", "3j", 0.503, 0.497, 0], ["Cu", "3k", 0.1613, 0.8387, 0.5], ["O", "1a", 0, 0, 0], ["O", "1b", 0, 0, 0.5], ["O", "1c", "1/3", "2/3", 0], ["O", "1d", "1/3", "2/3", 0.5], ["O", "1e", "2/3", "1/3", 0], ["O", "6l", 0.0042, 0.3213, 0.3557], ["O", "6l", 0.3767, 0.0108, 0.8442]], "relaxed_in": "r²SCAN", "starting_structure": "a calculated one from the Alexandria database"}, "ground_state": {"method": "r²SCAN", "program": "dft", "energy_above_hull_meV_per_atom": 81, "band_gap_eV": 0.0, "magnetic_order": "none"}, "notes_on_the_results": {"notes": ["The remaining notes are on the crystal's structure and ground state.", "Another structure of this formula, one from the Materials Project in space group C2/m, lies 12 meV per atom below the crystal.", "By the formula's charges, there are holes on its Cu or its anions, which r²SCAN may spread too far. So the real crystal may have moments or a gap, as most other salts with such holes do in our calculations."]}, "run_times": {"this_property": ["HSE06 single point with band energies (29 atoms, 48 k-points, bands at 9 k-points): 11 min on 16 vCPUs (AMD EPYC).", "HSE06 single point (29 atoms, 48 k-points): 5.2 min on 16 vCPUs (AMD EPYC).", "Together these used 4.4 vCPU-hours."]}}